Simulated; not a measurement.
{"formula": "BaSrCa2Te4", "space_group": "P2/m", "property": "lattice thermal conductivity", "of": {"temperature_K": 600}, "method": {"name": "the phonons' Boltzmann equation with three-phonon, four-phonon and isotope scattering, and wave-like tunnelling between branches, on forces from r²SCAN+rVV10", "program": "The DFT code, phono3py 4.13 and FourPhonon 1.3, with our own scripts for the force constants", "known_error": "In our test of r²SCAN near 300 K on 44 crystals that are bonded in three dimensions, it lay typically 13% above single crystals' measured values and 50% above polycrystals', and one in ten was off by a factor of 2."}, "notes": ["Ba and Sr are ordered here on sites with like surroundings, over which a real sample may mix them at random. The conductivity is the ordered model's. Scattering by disorder is left out, so the disordered alloy's may be several times lower, above all where it mixes unlike masses.", "The conductivity is a mean over directions, for the perfect lattice as it is at 0 K, whether or not that survives to this temperature.", "The force constants were fitted to the forces in 178 randomly displaced supercells, with Born charges found by perturbation theory with r²SCAN.", "The strongest bonds set the cubic forces' share, which says little of a loosely held atom.", "The carriers' medians are weighted by the heat that each mode carries, and that of the free path needn't be the product of the other two. These medians follow whichever modes still carry the heat, so more scattering can raise them.", "Branches are counted from the lowest at each wavevector.", "The phonons' mesh has 1,377 wavevectors, and a listed mode's share of the heat is that of all its equivalent wavevectors together. The modes nearest Γ also stand for the longer waves that the mesh misses, so their shares, and those of the lowest frequencies, depend on the mesh. The four-phonon rates are sampled at random, so the lifetime and share of a mode that is scattered mostly that way can be far off.", "Tunnelling between branches is in the conductivity, and is left out of the shares of the heat and of the medians.", "An element's sites are numbered in the order in which the structure lists them.", "Wavevectors q are in the reciprocal axes of the conventional cell.", "The values leave out spin–orbit coupling.", "The remaining notes are on the crystal's structure and ground state.", "The gap in r²SCAN+rVV10 is typically 20 to 30% too narrow, by our tests.", "With spin–orbit coupling a gap in r²SCAN+rVV10 is usually too narrow, so it needn't be nearer the real one than the gap without."], "structure": {"cell": {"a": 8.077, "b": 4.66, "c": 8.091, "beta": 109.4}, "sites": [["Ba", "1a", 0, 0, 0], ["Sr", "1e", 0.5, 0.5, 0], ["Ca", "1f", 0, 0.5, 0.5], ["Ca", "1g", 0.5, 0, 0.5], ["Te", "2m", 0.2503, 0, 0.7331], ["Te", "2n", 0.2632, 0.5, 0.2716]], "relaxed_in": "r²SCAN+rVV10", "starting_structure": "a calculated one from the Alexandria database"}, "values": {"conductivity_W_per_m_K": 2.3, "conductivity_by_axis_W_per_m_K": {"a": 2.3, "b": 2.4, "c": 2.3}, "isotopically_pure_conductivity_W_per_m_K": 2.3, "conductivity_in_100_nm_grains_W_per_m_K": 1.7, "conductivity_by_axis_within_one_100_nm_grain_W_per_m_K": {"a": 1.7, "b": 1.7, "c": 1.7}, "frequency_below_which_heat_is_carried_in_100_nm_grains_cm-1": {"50%": 51, "90%": 93}, "percent_of_heat_by_the_lowest_three_branches_in_100_nm_grains": 61, "lattice_thermal_diffusivity_mm2_per_s": 2.0, "isochoric_heat_capacity_MJ_per_m3_K": 1.15, "heat_carriers": {"median_free_path_nm": 17, "median_speed_km_per_s": 1.8, "median_lifetime_ps": 8.3, "percent_of_heat_capacity_that_carries_half_the_heat": 2.7}, "frequency_below_which_heat_is_carried_cm-1": {"50%": 43, "90%": 88}, "percent_of_heat_by_frequency_cm-1": {"0 to 10": 3, "10 to 20": 20, "20 to 30": 11, "30 to 40": 13, "40 to 50": 14, "50 to 60": 14, "60 to 70": 7, "70 to 80": 4, "80 to 90": 5, "90 to 100": 4, "over 100": 4}, "percent_of_heat_by_branch": {"1": 36, "2": 18, "3": 17, "4": 6, "5": 4, "6": 2, "7 to 24": 17}, "modes_that_carry_the_most_heat": [{"branch": 1, "at": "q = (0, 1/17, 1/9)", "equivalent_wavevectors": 4, "frequency_cm-1": 12, "speed_km_per_s": 1.8, "lifetime_ps": 260, "percent_of_heat": 2.6}, {"branch": 1, "at": "q = (0, 1/17, 0)", "equivalent_wavevectors": 2, "frequency_cm-1": 8, "speed_km_per_s": 1.8, "lifetime_ps": 490, "percent_of_heat": 2.6}, {"branch": 1, "at": "q = (1/9, 1/17, 0)", "equivalent_wavevectors": 4, "frequency_cm-1": 12, "speed_km_per_s": 1.8, "lifetime_ps": 250, "percent_of_heat": 2.5}, {"branch": 2, "at": "q = (1/9, 0, −1/9)", "equivalent_wavevectors": 2, "frequency_cm-1": 10, "speed_km_per_s": 1.8, "lifetime_ps": 350, "percent_of_heat": 2.1}, {"branch": 3, "at": "q = (0, 0, 1/9)", "equivalent_wavevectors": 2, "frequency_cm-1": 17, "speed_km_per_s": 3.6, "lifetime_ps": 81, "percent_of_heat": 1.9}, {"branch": 1, "at": "q = (1/9, 0, −1/9)", "equivalent_wavevectors": 2, "frequency_cm-1": 10, "speed_km_per_s": 1.8, "lifetime_ps": 290, "percent_of_heat": 1.8}, {"branch": 3, "at": "q = (1/9, 0, 0)", "equivalent_wavevectors": 2, "frequency_cm-1": 17, "speed_km_per_s": 3.5, "lifetime_ps": 70, "percent_of_heat": 1.6}, {"branch": 1, "at": "q = (1/9, 1/17, 1/9)", "equivalent_wavevectors": 4, "frequency_cm-1": 16, "speed_km_per_s": 1.7, "lifetime_ps": 150, "percent_of_heat": 1.2}], "heat_capacity_weighted_anharmonic_linewidth_percent_of_frequency": 3.5, "that_linewidth_without_four_phonon_scattering_percent": 2.0, "cubic_forces_at_classical_thermal_displacements_percent_of_harmonic": 28, "four_phonon_percent_of_heat_carrying_phonons_scattering": 16, "tunnelling_percent_of_conductivity": 7}, "ground_state": {"method": "r²SCAN+rVV10", "program": "dft", "energy_above_hull_meV_per_atom": 22, "magnetic_order": "none"}, "notes_on_the_results": {"notes": ["The conductivity would be 22% higher without four-phonon scattering, and 1% lower in the relaxation-time approximation.", "Our own correction for the longest sound waves, which phono3py's mesh samples poorly, gives 7% of the conductivity.", "The grains' walls are taken to scatter every phonon. The conductivity in grains includes 0.17 W/(m K) of tunnelling, which was calculated again with the walls' scattering added to the modes' widths. The values by axis within one grain include tunnelling.", "Tunnelling isn't calculated again for the mean values without four-phonon scattering and with one isotope of each element, but is held at 0.17 W/(m K).", "By the fitted force constants, the lowest optical mode at Γ is 50 cm⁻¹, with 61% of its kinetic energy on Te (37% on Te1 and 24% on Te2), 20% on Ba and 12% on Sr; and the lowest mode of the waves that double the cell, at q = (1/2, 0, 1/2), is 36 cm⁻¹, moving the atoms mostly along b, with 57% of its kinetic energy on Te (56% on Te2) and 36% on Ba. Under 40 cm⁻¹ the fit can be off by tens of cm⁻¹, and can hide a weak instability. A mode can be low because its atoms are heavy, so these shares needn't show which atom is held most loosely.", "A separate calculation of its harmonic spectrum, by frozen waves, found no imaginary mode at its own wavevectors."]}, "run_times": {"this_property": ["Drawing of randomly displaced supercells: 1 s on 4 vCPUs (AMD EPYC).", "r²SCAN+rVV10 single point, 118 runs: from 5 s (40 atoms, 4 k-points) to 24 s (40 atoms, 8 k-points) on 16 vCPUs, summing to 26 min.", "r²SCAN+rVV10 single point, 64 runs: from 13 s (24 atoms, 8 k-points) to 27 s (24 atoms, 2×2×2 k-mesh) on 4 vCPUs (AMD EPYC), summing to 23 min.", "r²SCAN DFPT permittivity and Born charges with their ground state (8 atoms, 54 k-points, further k-points of its own for the field's response): 69 s on 16 vCPUs (Intel Xeon).", "phono3py and FourPhonon, phonon Boltzmann transport with three-phonon scattering and randomly sampled four-phonon processes, after a fit of force constants to given forces (8 atoms, 1,377 three-phonon q-points): 5.9 min on 16 vCPUs (AMD EPYC).", "Together these used 10 vCPU-hours."]}}